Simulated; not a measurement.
{"formula": "MnTiO3", "space_group": "R-3", "property": "relaxed structure and ground state", "method": {"name": "revPBE", "program": "dft", "in_general": "The crystal is relaxed with density functional theory in a plane-wave PAW code, using revPBE, a GGA functional, with spin. DFT starts from a learned potential's guess (PET-MAD or PET-OMat) where that lies near the starting structure, and from the starting structure too where the guess goes far. A few collinear magnetic orders are tried wherever a moment survives, and the relaxation keeps the starting symmetry unless such an order lowers it. All this is at 0 K, for perfectly ordered crystals, without zero-point energy, spin–orbit coupling, a Hubbard U or long-range dispersion forces."}, "structure": {"cell": {"a": 5.175, "c": 14.468}, "sites": [["Mn", "6c", 0, 0, 0.1424], ["Ti", "6c", 0, 0, 0.3539], ["O", "18f", 0.0136, 0.3723, 0.9222]], "relaxed_in": "revPBE", "starting_structure": "a measured one from the Crystallography Open Database", "before_relaxation": {"space_group": "R-3", "cell": {"a": 5.139, "c": 14.286}, "sites": [["Mn", "6c", 0, 0, 0.1398], ["Ti", "6c", 0, 0, 0.3522], ["O", "18f", 0.0133, 0.3759, 0.9241]]}}, "values": {"volume_Å3_per_atom": 11.19, "density_g_per_cm3": 4.48, "formation_energy_eV_per_atom": -2.29, "band_gap_eV": 1.51, "least_direct_gap_eV": 1.6, "magnetic_order": "antiferromagnetic", "net_spin_moment_μB_per_formula_unit": 0.0, "largest_atomic_spin_moment_μB": 3.98}, "measured": ["Measured at an unlisted temperature: a = 5.139 Å and c = 14.286 Å (Liferovich and Mitchell, Physics and Chemistry of Minerals, 2005; COD 9007384). The relaxed volume is 2.7% larger. In the measured cell, the relaxed fractional coordinates put every atom within 0.04 Å of its measured place."], "notes_on_the_results": {"notes": ["Relaxed MnTiO₃: space group R-3, 10 atoms in the primitive cell, 11.19 Å³ per atom, 4.48 g/cm³", "Neighbours: Mn has 6 O (3 at 2.11 and 3 at 2.28 Å) [MnO₆ octahedron, angles 74 to 102°]. Ti has 6 O (3 at 1.89 and 3 at 2.14 Å) [TiO₆ octahedron, uneven bonds, angles 80 to 102°]. O has 2 Ti at 1.89 and 2.14 Å and 2 Mn at 2.11 and 2.28 Å. The shortest Ti–Ti distance is 3.05 Å, Mn–Ti 3.06 Å and Mn–Mn 3.07 Å.", "Formation energy: −2.290 eV per atom, from α-Mn (space group I-43m, taken as ferrimagnetic, unlike the real metal), hcp Ti (space group P6_3/mmc) and O₂ molecules.", "Magnetism: antiferromagnetic, with no net moment. Spins are opposed in all of the Mn–Mn pairs at 3.07 Å and in all at 4.12 Å. The spins form alternating (012) layers, 1.6 to 2.2 Å apart. The moments within atomic spheres, whose radii are about 0.4 of each atom's shortest bond and so grow with it, are Mn ±3.98 μB.", "This is the lowest state found from eight collinear starts. On the structure relaxed from parallel spins, rougher runs with fewer k-points give the states these energies in meV per Mn, by the share of Mn–Mn pairs that are opposed: this order (all at 3.10 Å and all at 4.03 Å), −63; all at 3.10 Å and none at 4.03 Å, −60; 2/3 at 3.10 Å and none at 4.03 Å, −49; 2/3 at 3.10 Å and all at 4.03 Å, −45; parallel, 0. With each relaxed and with the full k-points, this state lies 67 meV per Mn below parallel spins. The list leaves out further states, from −30 up.", "Band gap (revPBE): 1.51 eV, indirect, from a point near k = (0.44, −0.05, 0.79) to the zone-boundary point k = (0, 0.5, 1). The least direct gap is 1.60 eV, at a point near k = (0.11, 0.39, 0.34). Here k is in the reciprocal axes of the conventional cell."]}, "run_times": {"this_calculation": ["revPBE single point, 11 runs (spin-polarised): from 2 s (10 atoms, 4×4×4 k-mesh, light settings) to 18 s (20 atoms, 32 k-points, light settings) on 4 vCPUs, summing to 1.7 min.", "revPBE relaxation, 2 runs (10 atoms, 98 k-points, spin-polarised): 19 s (8 steps) and 34 s (9 steps) on 4 vCPUs (AMD EPYC).", "revPBE single point with band energies (10 atoms, 7×7×7 k-mesh, bands at 92 k-points, spin-polarised): 8 s on 16 vCPUs (AMD EPYC).", "revPBE single point with band energies, 2 runs (10 atoms, 7×7×7 k-mesh, spin-polarised): 19 s (bands at 15 k-points) and 30 s (bands at 52 k-points) on 4 vCPUs (AMD EPYC).", "Together these used 16 vCPU-minutes."]}}